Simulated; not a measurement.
{"formula": "AcCo4O8", "space_group": "C2/m", "property": "magnetocrystalline anisotropy and orbital moments", "method": {"name": "r²SCAN with spin–orbit coupling, by second variation with a local stand-in for r²SCAN's exchange–correlation kernel in the spins' response", "program": "dft", "known_error": "On insulators with first-row d³ or high-spin d⁵ ions in our tests, it missed the measured anisotropy by up to 0.35 meV per magnetic atom."}, "notes": ["These values belong to the calculated collinear order, which may well not be the real one, and another order would have others.", "The finest k-mesh has 1,152 points, with 177 empty bands and a smearing of 0.1 eV.", "The remaining notes are on the crystal's structure and ground state.", "In our tests on oxides, the gap in r²SCAN with a U missed measured ones by 0.5 eV on average, and was about as often too wide as too narrow.", "r²SCAN+U can choose the wrong magnetic order, or give one to a crystal that really has none.", "With a U, an order of the d orbitals can distort a crystal far more than it really does."], "caution": "Some of these results are doubtful; see the notes after them.", "values": {"anisotropy_constant_MJ_per_m3": null}, "structure": {"cell": {"a": 9.729, "b": 5.634, "c": 6.759, "beta": 119.94}, "sites": [["Co", "2a", 0, 0, 0], ["Co", "2b", 0, 0.5, 0], ["Co", "4e", 0.25, 0.25, 0], ["Ac", "2c", 0, 0, 0.5], ["O", "4i", 0.2208, 0, 0.1645], ["O", "4i", 0.2747, 0, 0.8298], ["O", "8j", 0.0233, 0.2478, 0.8299]], "relaxed_in": "r²SCAN+U (U = 2.3 eV on Co)", "starting_structure": "a guess, made by putting other elements into another crystal's structure, and relaxing or resizing it with learned potentials"}, "ground_state": {"method": "r²SCAN+U", "program": "dft", "energy_above_hull_meV_per_atom": 36, "magnetic_order": "antiferromagnetic", "kind_of_order_is_decided_in_this_method": false}, "notes_on_the_results": {"notes": ["None of the figures below is given as a value, since r²SCAN loses the gap that the crystal has in its ground state.", "Spin–orbit coupling is added to the collinear state by second variation. In r²SCAN the spin moments within atomic spheres are Co2 ±0.08, Co3 ±0.12, Co1 ±0.40, O1 ±0.07 μB. This calculation leaves out the U, so its moments and gap differ from the ground state's.", "The easiest direction comes out as [104]. Spins along b cost 0.285 meV per magnetic atom more, and along [1 0 0.23], the hardest, 0.459. The barrier between the first two is K = 0.285 MJ/m³, to within about 0.018 from the k-points and their smearing.", "Orbital moments within atomic spheres, in second variation, with the spins along [104] and then along b, and positive where parallel to the atom's spin: Co2 0.004 and 0.007; Co3 0.007 and 0.015; Co1 0.008 and 0.031; O1 0.001 and 0.003 μB.", "In the calculated order, spins are parallel out to 5.63 Å, and opposed in all of the Co1–Co1 pairs at 6.67 Å and in all at 6.76 Å. An element's sites are numbered as they come in the structure. The real crystal's pattern can be another.", "The remaining notes are on the crystal's structure and ground state.", "The crystal's relaxation began in space group R-3m with 13 atoms in the primitive cell, and didn't keep that symmetry.", "The magnetic order is undecided, since the lowest states are too close to rank with confidence."]}, "run_times": {"this_property": ["r²SCAN single point with force-theorem magnetic anisotropy, 6 runs (26 atoms, spin-polarised): from 52 s (32 k-points) to 18 min (144 k-points, 1,152-point k-mesh for the non-self-consistent bands) on 16 vCPUs (Intel Xeon), summing to 43 min.", "pymatgen, Ewald sums of magnetic dipoles: 1 s on 4 vCPUs (AMD EPYC).", "Together these used 11 vCPU-hours."]}}